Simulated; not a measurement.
{"formula": "Rb3SbO3Se", "space_group": "R3c", "property": "electric field gradients and quadrupole couplings", "method": {"name": "r²SCAN+rVV10", "program": "dft", "known_error": "In our tests on 74 crystals, 83 quadrupole couplings of various elements lay typically 10% from the measured ones, and within 25% four times in five, though small ones can be far off."}, "notes": ["The gradients are for atoms at rest. Vzz is the tensor's principal value of largest size. A coupling is the size of eQVzz/h, for the isotope's tabulated quadrupole moment Q (Stone, IAEA, INDC(NDS)-0833, 2021).", "Spin–orbit coupling is left out, which can move the gradients at and beside Sb. In our tests it moved some heavy elements' by next to nothing, and Bi's in Bi₂Se₃ by over half.", "The remaining notes are on the crystal's structure and ground state.", "The gap in r²SCAN+rVV10 is typically 20 to 30% too narrow, by our tests."], "caution": "Some of these results are doubtful; see the notes after them.", "values": {"sites": {"Rb": {"Vzz_1e21_V_per_m2": 6.63, "asymmetry": 0.9, "isotope": "87Rb", "quadrupole_coupling_size_MHz": 21.4, "highest_NQR_line_MHz": 12.0}, "Sb": {"Vzz_1e21_V_per_m2": 6.89, "asymmetry": 0.0, "Vzz_axis": "along c", "isotope": "121Sb", "quadrupole_coupling_size_MHz": 90.5, "highest_NQR_line_MHz": 27.2}, "O": {"Vzz_1e21_V_per_m2": 11.4, "asymmetry": 0.11, "isotope": "17O", "quadrupole_coupling_size_MHz": 7.04, "highest_NQR_line_MHz": 2.11}, "Se": {"Vzz_1e21_V_per_m2": 41.0, "asymmetry": 0.0}}}, "structure": {"cell": {"a": 10.505, "c": 12.83}, "sites": [["Rb", "18b", 0.0286, 0.4208, 0], ["Sb", "6a", 0, 0, 0.4998], ["O", "18b", 0.1886, 0.0508, 0.9501], ["Se", "6a", 0, 0, 0.1933]], "relaxed_in": "r²SCAN+rVV10", "starting_structure": "a calculated one, made by putting other elements into a structure from the Materials Project or the Crystallography Open Database and relaxing it with the learned potential PET-OMat"}, "ground_state": {"method": "r²SCAN+rVV10", "program": "dft", "energy_above_hull_meV_per_atom": 68, "magnetic_order": "none"}, "notes_on_the_results": {"notes": ["By Löwdin's projections, Sb's p orbital along the axis of Vzz holds 0.77 electrons, and the two across it 0.65 each on average. These counts move charge from anions to cations, so they compare only between sites with like neighbours, and to about 0.03 electron. In our tests an imbalance of under 0.2 electron followed the gradient poorly.", "Where the asymmetry is near 1, Vzz's sign and axis say little."]}, "run_times": {"this_property": ["r²SCAN+rVV10 single point with electric field gradients (16 atoms, 108 k-points): 29 s on 4 vCPUs (Intel Xeon).", "r²SCAN+rVV10 single point (16 atoms, 108 k-points): 38 s on 4 vCPUs (Intel Xeon).", "Together these used 4.5 vCPU-minutes."]}}